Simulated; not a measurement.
{"formula": "GdRu2Si2", "space_group": "I4/mmm", "property": "magnetic moments under pressure", "method": {"name": "r²SCAN, from cells of slightly less and more volume with the shape and atoms relaxed, at 0 K", "program": "dft", "known_error": "In our tests of r²SCAN on three strongly magnetic metals, the net moment's fall with pressure was within 12% of the measured one in two of them, but three times too small in YFe₂, and in 29 crystals whose d ln m/d ln V was 1 or more, another meta-GGA found no magnetic order in half, and typically differed by a factor of two in the rest."}, "notes": ["The remaining notes are on the crystal's structure and ground state.", "r²SCAN can choose the wrong magnetic order in a metal."], "caution": "The crystal's structure or ground state is in some doubt; see the notes after the results.", "values": {"log_moment_slope_with_log_volume": 0.02, "hydrostatic_bulk_modulus_GPa": 154}, "structure": {"cell": {"a": 4.173, "c": 9.607}, "sites": [["Gd", "2a", 0, 0, 0], ["Ru", "4d", 0, 0.5, 0.25], ["Si", "4e", 0, 0, 0.3663]], "relaxed_in": "r²SCAN", "starting_structure": "a calculated one from the Materials Project"}, "ground_state": {"method": "r²SCAN", "program": "dft", "energy_above_hull_meV_per_atom": 0, "magnetic_order": "ferromagnetic", "kind_of_order_is_decided_in_this_method": false}, "notes_on_the_results": {"notes": ["With 2% less and more volume (steps of 0.02 in ln V), and the shape and atoms relaxed, in the same magnetic order, the pressure changes by +3.24 and −2.91 GPa, which is a bulk modulus of 154 GPa. Each 1% of volume changes a by 0.27% and c by 0.46%.", "The integral of the spin density's size, which is 1.47 μB per atom, changes by −0.04% when squeezed and by +0.04% when stretched, so d ln m/d ln V is 0.02. The net moment changes by +0.004 and −0.005 μB per formula unit.", "The remaining notes are on the crystal's structure and ground state.", "The magnetic order is undecided, since the lowest states are too close to rank with confidence."]}, "run_times": {"this_property": ["r²SCAN relaxation in a fixed cell, 5 runs (5 atoms, 1,125 k-points, spin-polarised): from 10 s (2 steps) to 16 s (3 steps) on 16 vCPUs (AMD EPYC), summing to 64 s."]}}